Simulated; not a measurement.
{"formula": "BaMnGaF7", "space_group": "C2/c", "property": "effective masses", "method": {"name": "r²SCAN+U without spin–orbit coupling or phonons, as the bare bands' conductivity masses, averaged over each edge's carriers at 300 K", "program": "The DFT code and BoltzTraP2 26.3.1"}, "notes": ["A carrier's mass is the harmonic mean over directions.", "The distance to the next band is the least at one k-point, among the states within 0.1 eV of the edge.", "A density-of-states mass is that of one band with both spins which would hold as many carriers.", "The moments are held in their order, which a real crystal may have lost at 300 K. Another order, even of nearly the same energy, can halve or double a heavy mass.", "Values are capped at 50 mₑ. A heavier mass is only rough, and the interpolation's noise can make it far too light.", "These masses can depend strongly on the U, and with the same U two codes differed by a quarter in one of our tests. Real carriers in such a crystal may hop as small polarons, which are left out.", "Coordinates of k are in the reciprocal axes of the conventional cell.", "The remaining notes are on the crystal's structure and ground state.", "In our tests on five chlorides and bromides, the gap in r²SCAN with a U was up to 1.5 eV too narrow. We have tested no fluoride, whose gap may be several eV too narrow.", "r²SCAN+U can choose the wrong magnetic order, or give one to a crystal that really has none."], "caution": "Some of these results are doubtful; see the notes after them.", "values": {"electron_mass_mₑ": 0.55, "electron_masses_by_direction_mₑ": {"along b": 0.53, "at 12° from the normal to the ab plane": 0.54, "at 12° from a": 0.57}, "electron_density_of_states_mass_mₑ": 0.4, "effective_density_of_conduction_states_at_300_K_per_cm3": 6.4e+18, "conduction_bottom_at": "Γ", "distance_to_the_next_conduction_band_of_its_spin_eV": 0.55, "distance_to_the_conduction_bottom_of_the_other_spin_eV": 0.03, "hole_mass_mₑ": "over 50", "hole_masses_by_direction_mₑ": {"along b": 26, "along a": "over 50", "along c": "over 50"}, "hole_density_of_states_mass_mₑ": 15, "effective_density_of_valence_states_at_300_K_per_cm3": 1.4e+21, "valence_top_at": "zone-boundary point k = (0.5, 0.5, 0)", "distance_to_the_next_valence_band_of_its_spin_eV": 0.0, "distance_to_the_valence_top_of_the_other_spin_eV": 0.85}, "structure": {"cell": {"a": 13.787, "b": 5.285, "c": 14.646, "beta": 91.2}, "sites": [["Ba", "8f", 0.1901, 0.4554, 0.1212], ["Mn", "4a", 0, 0, 0], ["Mn", "4e", 0, 0.9547, 0.25], ["Ga", "8f", 0.1192, 0.4955, 0.8744], ["F", "8f", 0.0059, 0.3892, 0.6586], ["F", "8f", 0.0572, 0.0847, 0.1286], ["F", "8f", 0.0815, 0.3312, 0.4807], ["F", "8f", 0.1201, 0.2209, 0.2976], ["F", "8f", 0.1291, 0.1989, 0.9527], ["F", "8f", 0.1643, 0.2855, 0.7777], ["F", "8f", 0.2483, 0.443, 0.4114]], "relaxed_in": "r²SCAN+U (U = 1.7 eV on Mn)", "starting_structure": "a measured one from the Crystallography Open Database"}, "ground_state": {"method": "r²SCAN+U", "program": "dft", "energy_above_hull_meV_per_atom": 0, "magnetic_order": "ferrimagnetic"}, "notes_on_the_results": {"notes": ["Holes, whose edge lies at the zone-boundary point k = (0.5, 0.5, 0): 26.3 mₑ along b, 300 along a and 2100 along c, with a harmonic mean of 72. Their density-of-states mass, that of one band with both spins which would hold as many carriers as all their valleys do, is 14.9 mₑ. At the edge's own wavevector, the next band of its spin lies 0.01 eV lower. Among the states within 0.1 eV of the edge, that vertical distance falls to zero. The other spin's edge lies about 0.85 eV lower.", "The remaining notes are on the crystal's structure and ground state.", "Its opposed Mn moments are equal, as in an antiferromagnet, and it counts as ferrimagnetic only because no symmetry relates their sites."], "on_the_method": {"known_error": "We have no test on magnets or on bands as narrow as its holes', whose masses depend strongly on the functional and the U, and whose real carriers often hop as small polarons."}}, "run_times": {"this_property": ["r²SCAN+U single point with band energies, 9 runs (40 atoms, 96 k-points, spin-polarised): from 47 s (bands at 1 k-point) to 3.2 min (bands at 160 k-points) on 16 vCPUs (AMD EPYC), summing to 18 min.", "BoltzTraP2, band interpolation and Boltzmann transport (40 atoms, 8 bands, 318 irreducible k-points): 18 s on 4 vCPUs (AMD EPYC).", "Together these used 4.9 vCPU-hours."]}}